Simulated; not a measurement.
{"material": "ZrSeS on Mo₀.₇₅W₀.₂₅Se₂", "family": "stacked monolayers of transition-metal dichalcogenides", "design": {"first": "Mo0.75W0.25Se2", "second": "ZrSeS"}, "what": "The band offsets of one monolayer on another. The barrier for an electron is the second sheet's conduction edge less the first's, and for a hole the first's valence edge less the second's. Where a sheet's two faces are of different elements, the one named last faces the other sheet. A polar sheet's free structure may be given either way up. No sheet's stability was tested. Structures are Cartesian, in Å.", "method": "Each free sheet is relaxed in r²SCAN+rVV10 within its structure type, after a rough relaxation in PBEsol. Its band edges against the vacuum are HSE06's, with r²SCAN's shift by spin–orbit coupling. A slightly strained common cell, relaxed in r²SCAN+rVV10, adds the dipole that joining makes. It stands for a twisted or incommensurate stack, on which the spacing and binding depend. The sheets' mixing of states and screening of each other are left out, as are excitons, and an alloy is one ordered cell. All is in VASP, without spin polarisation.", "check_against_measurements": {"summary": "Five measured barriers for electrons, all between dichalcogenides of Mo, W or Pt, were missed by 0.07 eV on average, and the difference between two that share a sheet by 0.13 eV, against 0.29 for predicting no change. Three are differences of excitons' energies that neglect their binding, so are probably too small (Baranowski 2017, Catanzaro 2023, Zhao 2024), one is converted from a valence offset (Li 2021, with Goryca 2019's gaps), and the only one from tunnelling spectra was missed by 0.26 eV (Zhang 2025). No polar sheet, no sheet of Zr, Hf or Pd, and no gap or binding energy was checked.", "properties": {"barrier for electrons": {"bar": "missed, with only five measured junctions and four independent changes, where it asks for six of each (their error in a change was 0.13 eV, against 0.29 for predicting none)", "least_change_taken_as_resolved": "0.3 eV"}}, "failed": {"barrier for holes": "an error in a change of 1.12 eV, against a bar of 0.35 and 1.07 for predicting no change, mostly through three doubtful measurements among nine"}}, "first": {"name": "Mo0.75W0.25Se2", "formula": "Mo3WSe8", "structure_type": "trigonal prisms, with the metals ordered in a 2×2 cell", "edges_against_the_facing_vacuum_eV": {"r2SCAN": {"valence": -5.492, "conduction": -3.923}, "HSE06": {"valence": -5.688, "conduction": -3.773}, "HSE06_with_spin_orbit_shift": {"valence": -5.556, "conduction": -3.78}}, "edges_in_this_cell's_zone": ["K", "K"], "gap_eV": 1.776, "least_direct_gap_eV": 1.776, "vacuum_rise_from_far_to_facing_side_eV": -0.0, "before_relaxing": {"symbols": ["Se", "Mo", "Se", "Se", "Mo", "Se", "Se", "Mo", "Se", "Se", "W", "Se"], "cell": [[6.7072, 0.0, 0.0], [-3.3536, 5.808606, 0.0], [0.0, 0.0, 17.349461]], "positions": [[-0.0, 1.936202, 7.0], [0.0, 0.0, 8.674731], [-0.0, 1.936202, 10.349461], [-1.6768, 4.840505, 7.0], [-1.6768, 2.904303, 8.674731], [-1.6768, 4.840505, 10.349461], [3.3536, 1.936202, 7.0], [3.3536, 0.0, 8.674731], [3.3536, 1.936202, 10.349461], [1.6768, 4.840505, 7.0], [1.6768, 2.904303, 8.674731], [1.6768, 4.840505, 10.349461]]}, "relaxed": {"symbols": ["Se", "Mo", "Se", "Se", "Mo", "Se", "Se", "Mo", "Se", "Se", "W", "Se"], "cell": [[6.615529, 0.0, 0.0], [-3.307764, 5.729216, 0.0], [0.0, 0.0, 17.323961]], "positions": [[0.001049, 1.910344, 7.00189], [-3.303195, 5.726578, 8.661981], [0.001049, 1.910344, 10.322072], [-1.653882, 4.774347, 7.0], [-1.653882, 2.869885, 8.661981], [-1.653882, 4.774347, 10.323961], [3.306716, 1.910344, 7.00189], [-0.00457, 5.726578, 8.661981], [3.306716, 1.910344, 10.322072], [1.653882, 4.773136, 7.00189], [1.653882, 2.864608, 8.661981], [1.653882, 4.773136, 10.322072]]}}, "second": {"name": "ZrSeS", "formula": "ZrSeS", "structure_type": "octahedra, like CdI₂", "edges_against_the_facing_vacuum_eV": {"r2SCAN": {"valence": -6.17, "conduction": -5.092}, "HSE06": {"valence": -6.421, "conduction": -4.932}, "HSE06_with_spin_orbit_shift": {"valence": -6.305, "conduction": -4.929}}, "edges_in_this_cell's_zone": ["Γ", "M"], "gap_eV": 1.376, "least_direct_gap_eV": 1.981, "vacuum_rise_from_far_to_facing_side_eV": -0.084, "before_relaxing": {"symbols": ["S", "Zr", "Se"], "cell": [[3.6751, 0.0, 0.0], [-1.83755, 3.18273, 0.0], [0.0, 0.0, 17.151943]], "positions": [[-0.0, 2.12182, 7.0], [0.0, 0.0, 8.450097], [1.83755, 1.06091, 10.151943]]}, "relaxed": {"symbols": ["S", "Zr", "Se"], "cell": [[3.73564, 0.0, 0.0], [-1.86782, 3.235159, 0.0], [0.0, 0.0, 17.006284]], "positions": [[-0.0, 2.156773, 7.0], [-0.0, 0.0, 8.38677], [1.86782, 1.078386, 10.006284]]}}, "alignment": "type II, with electrons in ZrSeS and holes in Mo₀.₇₅W₀.₂₅Se₂, 0.71 eV apart", "barriers_from_first_into_second_eV": {"electron": -1.064, "hole": 0.664}, "stack": {"principal_strains": [[0.009, 0.009], [-0.0088, -0.0088]], "spacing_A": 3.398, "rigid_binding_meV_per_A2": 15.57, "rise_of_second_sheet_by_the_dipole_eV": 0.085, "before_relaxing": {"symbols": ["Se", "Mo", "Se", "Se", "Mo", "Se", "Se", "Mo", "Se", "Se", "W", "Se", "Se", "Mo", "Se", "Se", "Mo", "Se", "Se", "Mo", "Se", "Se", "W", "Se", "Se", "Mo", "Se", "Se", "Mo", "Se", "Se", "Mo", "Se", "Se", "W", "Se", "Se", "Mo", "Se", "Se", "Mo", "Se", "Se", "Mo", "Se", "Se", "W", "Se", "S", "Zr", "Se", "S", "Zr", "Se", "S", "Zr", "Se", "S", "Zr", "Se", "S", "Zr", "Se", "S", "Zr", "Se", "S", "Zr", "Se", "S", "Zr", "Se", "S", "Zr", "Se", "S", "Zr", "Se", "S", "Zr", "Se", "S", "Zr", "Se", "S", "Zr", "Se"], "cell": [[13.35058, 0.0, 0.0], [-6.67529, 11.561941, 0.0], [0.0, 0.0, 23.669245]], "positions": [[0.001058, 1.927601, 7.00189], [-3.333035, 5.778309, 8.661981], [0.001058, 1.927601, 10.322072], [-1.668823, 4.817476, 7.0], [-1.668822, 2.89581, 8.661981], [-1.668823, 4.817476, 10.323961], [3.336587, 1.927601, 7.00189], [-0.004612, 5.778309, 8.661981], [3.336587, 1.927601, 10.322072], [1.668822, 4.816254, 7.00189], [1.668822, 2.890485, 8.661981], [1.668822, 4.816254, 10.322072], [-3.336587, 7.708572, 7.00189], [-6.670679, 11.559279, 8.661981], [-3.336587, 7.708572, 10.322072], [-5.006467, 10.598446, 7.0], [-5.006467, 8.676781, 8.661981], [-5.006467, 10.598446, 10.323961], [-0.001058, 7.708572, 7.00189], [-3.342257, 11.559279, 8.661981], [-0.001058, 7.708572, 10.322072], [-1.668823, 10.597225, 7.00189], [-1.668823, 8.671456, 8.661981], [-1.668823, 10.597225, 10.322072], [6.676348, 1.927601, 7.00189], [3.342255, 5.778309, 8.661981], [6.676348, 1.927601, 10.322072], [5.006467, 4.817476, 7.0], [5.006468, 2.89581, 8.661981], [5.006467, 4.817476, 10.323961], [10.011877, 1.927601, 7.00189], [6.670678, 5.778309, 8.661981], [10.011877, 1.927601, 10.322072], [8.344112, 4.816254, 7.00189], [8.344112, 2.890485, 8.661981], [8.344112, 4.816254, 10.322072], [3.338703, 7.708572, 7.00189], [0.004611, 11.559279, 8.661981], [3.338703, 7.708572, 10.322072], [1.668823, 10.598446, 7.0], [1.668823, 8.676781, 8.661981], [1.668823, 10.598446, 10.323961], [6.674232, 7.708572, 7.00189], [3.333033, 11.559279, 8.661981], [6.674232, 7.708572, 10.322072], [5.006467, 10.597225, 7.00189], [5.006467, 8.671456, 8.661981], [5.006467, 10.597225, 10.322072], [9.552709, 1.35584, 13.662961], [11.093161, 2.83814, 15.049731], [9.039226, 3.431061, 16.669245], [6.98529, 4.02398, 13.662961], [8.525742, 5.506281, 15.049731], [6.471806, 6.099201, 16.669245], [5.958322, 0.46646, 13.662961], [7.498774, 1.94876, 15.049731], [5.444839, 2.54168, 16.669245], [4.417871, 6.69212, 13.662961], [5.958322, 8.174421, 15.049731], [3.904387, 8.767341, 16.669245], [3.390903, 3.1346, 13.662961], [4.931355, 4.6169, 15.049731], [2.87742, 5.209821, 16.669245], [-4.311355, 11.139021, 13.662961], [3.904387, 1.05938, 15.049731], [1.850452, 1.6523, 16.669245], [1.850451, 9.360261, 13.662961], [3.390903, 10.842561, 15.049731], [1.336968, 11.435481, 16.669245], [0.823484, 5.80274, 13.662961], [2.363936, 7.285041, 15.049731], [0.31, 7.877961, 16.669245], [-0.203484, 2.24522, 13.662961], [1.336968, 3.72752, 15.049731], [-0.716967, 4.320441, 16.669245], [5.444838, 10.249641, 13.662961], [0.31, 0.17, 15.049731], [11.606645, 0.76292, 16.669245], [-1.743935, 8.470881, 13.662961], [-0.203484, 9.953181, 15.049731], [-2.257419, 10.546101, 16.669245], [10.579677, 4.91336, 13.662961], [-1.230451, 6.395661, 15.049731], [-3.284387, 6.988581, 16.669245], [8.012258, 7.581501, 13.662961], [-3.797871, 9.063801, 15.049731], [7.498774, 9.656721, 16.669245]]}, "relaxed": {"symbols": ["Se", "Mo", "Se", "Se", "Mo", "Se", "Se", "Mo", "Se", "Se", "W", "Se", "Se", "Mo", "Se", "Se", "Mo", "Se", "Se", "Mo", "Se", "Se", "W", "Se", "Se", "Mo", "Se", "Se", "Mo", "Se", "Se", "Mo", "Se", "Se", "W", "Se", "Se", "Mo", "Se", "Se", "Mo", "Se", "Se", "Mo", "Se", "Se", "W", "Se", "S", "Zr", "Se", "S", "Zr", "Se", "S", "Zr", "Se", "S", "Zr", "Se", "S", "Zr", "Se", "S", "Zr", "Se", "S", "Zr", "Se", "S", "Zr", "Se", "S", "Zr", "Se", "S", "Zr", "Se", "S", "Zr", "Se", "S", "Zr", "Se", "S", "Zr", "Se"], "cell": [[13.35058, 0.0, 0.0], [-6.67529, 11.561941, 0.0], [0.0, 0.0, 23.737803]], "positions": [[0.002358, 1.928013, 7.001266], [-3.331505, 5.777767, 8.654747], [0.003064, 1.92608, 10.293754], [-1.668496, 4.818342, 7.000746], [-1.667213, 2.897537, 8.650221], [-1.663605, 4.817145, 10.30507], [3.336789, 1.927383, 7.004017], [-0.002889, 5.778076, 8.654263], [3.335754, 1.923836, 10.303112], [1.669516, 4.815707, 7.003563], [1.670506, 2.890033, 8.651735], [1.670967, 4.813296, 10.304197], [-3.335555, 7.708649, 7.00452], [-6.670802, 11.557794, 8.649361], [-3.335596, 7.707509, 10.308103], [-5.006614, 10.597501, 7.0], [-5.007019, 8.675284, 8.653684], [-5.00981, 10.594845, 10.302157], [-0.001402, 7.709059, 7.00545], [-3.343448, 11.556797, 8.653558], [-0.000472, 7.709411, 10.308758], [-1.668868, 10.595915, 7.004576], [-1.668976, 8.670858, 8.656239], [-1.670785, 10.594662, 10.308249], [6.676789, 1.928244, 7.004071], [3.343594, 5.778234, 8.655125], [6.677703, 1.929401, 10.306362], [5.006336, 4.817525, 7.00181], [5.006802, 2.89658, 8.65518], [5.006018, 4.816875, 10.310204], [10.011103, 1.928544, 7.002837], [6.669802, 5.777153, 8.655446], [10.013947, 1.930834, 10.297612], [8.34413, 4.815735, 7.004058], [8.34375, 2.891964, 8.653693], [8.346458, 4.816561, 10.306241], [3.338948, 7.708896, 7.003946], [0.003653, 11.56006, 8.654952], [3.337322, 7.711821, 10.305549], [1.667496, 10.598914, 7.001077], [1.668547, 8.678977, 8.655003], [1.667089, 10.602763, 10.307339], [6.673524, 7.708169, 7.004292], [3.330883, 11.560391, 8.650903], [6.67078, 7.709191, 10.304321], [5.005783, 10.596117, 7.001737], [5.005034, 8.671102, 8.652707], [5.002864, 10.598617, 10.295442], [9.550867, 1.353175, 13.705733], [11.093797, 2.839365, 15.105548], [9.038758, 3.431291, 16.737015], [6.984301, 4.022352, 13.699315], [8.524928, 5.505712, 15.104087], [6.471656, 6.099268, 16.737803], [5.957766, 0.464795, 13.699123], [7.498424, 1.948088, 15.104606], [5.444932, 2.54157, 16.737492], [4.419223, 6.691544, 13.699094], [5.958165, 8.174233, 15.103945], [3.903936, 8.766504, 16.737301], [3.391041, 3.137774, 13.700704], [4.931789, 4.617395, 15.10597], [2.876854, 5.210784, 16.737288], [-4.307718, 11.142612, 13.705452], [3.904417, 1.059886, 15.104806], [1.851107, 1.652603, 16.737558], [1.851608, 9.356586, 13.699478], [3.390484, 10.842659, 15.104424], [1.336657, 11.434433, 16.737003], [0.819648, 5.805203, 13.699517], [2.363462, 7.285962, 15.103192], [0.310297, 7.878308, 16.737019], [-0.204839, 2.246925, 13.710577], [1.337608, 3.728079, 15.105042], [-0.717039, 4.321747, 16.737521], [5.448217, 10.247982, 13.708163], [0.309365, 0.170149, 15.107509], [11.60565, 0.763098, 16.737634], [-1.743121, 8.471434, 13.697116], [-0.203793, 9.95322, 15.10414], [-2.256122, 10.545637, 16.737413], [-2.775322, 4.913768, 13.7023], [-1.231083, 6.396189, 15.103942], [-3.28456, 6.988754, 16.737606], [8.015983, 7.581021, 13.700278], [-3.797236, 9.062668, 15.10389], [7.499625, 9.656349, 16.73748]]}}, "run_times": ["r²SCAN+rVV10 relaxation of a free sheet in VASP, on 5×5 k-points (12 atoms): 1,054 s on 16 vCPUs (AMD EPYC).", "r²SCAN and HSE06 bands of a free sheet in VASP, on 6×6 k-points (12 atoms): 244 s on 60 vCPUs (AMD EPYC).", "r²SCAN bands of a free sheet with spin–orbit coupling in VASP, on 6×6 k-points (12 atoms): 216 s on 60 vCPUs (AMD EPYC).", "r²SCAN+rVV10 relaxation of a free sheet in VASP, on 9×9 k-points (3 atoms): 398 s on 16 vCPUs (AMD EPYC).", "r²SCAN and HSE06 bands of a free sheet in VASP, on 12×12 k-points (3 atoms): 125 s on 16 vCPUs (Intel Xeon).", "r²SCAN bands of a free sheet with spin–orbit coupling in VASP, on 24×24 k-points (3 atoms): 272 s on 16 vCPUs (AMD EPYC).", "r²SCAN+rVV10 search for the stack's spacing in VASP, on 2×2 k-points (87 atoms): 1,933 s on 60 vCPUs (Intel Xeon).", "r²SCAN+rVV10 relaxation of the stack in VASP, on 2×2 k-points (87 atoms): 1,620 s on 60 vCPUs (Intel Xeon).", "r²SCAN+rVV10 energy and dipole of the stack in VASP, on 2×2 k-points (87 atoms): 944 s on 60 vCPUs (Intel Xeon).", "r²SCAN+rVV10 energy and dipole of the stack's lower sheet in VASP, on 2×2 k-points (48 atoms): 600 s on 60 vCPUs (Intel Xeon).", "r²SCAN+rVV10 energy and dipole of the stack's upper sheet in VASP, on 2×2 k-points (39 atoms): 553 s on 60 vCPUs (AMD EPYC)."]}